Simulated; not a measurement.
{"formula": "LaAgSn", "space_group": "P6_3mc", "property": "electric field gradients and quadrupole couplings", "method": {"name": "r²SCAN", "program": "dft", "known_error": "In our tests on 74 crystals, 83 quadrupole couplings of various elements lay typically 10% from the measured ones, and within 25% four times in five, though small ones can be far off."}, "notes": ["The gradients are for atoms at rest. Vzz is the tensor's principal value of largest size. A coupling is the size of eQVzz/h, for the isotope's tabulated quadrupole moment Q (Stone, IAEA, INDC(NDS)-0833, 2021).", "Spin–orbit coupling is left out, which can move the gradients at and beside Sn. In our tests it moved some heavy elements' by next to nothing, and Bi's in Bi₂Se₃ by over half."], "caution": "Some of these results are doubtful; see the notes after them.", "values": {"sites": {"La": {"Vzz_1e21_V_per_m2": -0.34, "asymmetry": 0.0, "Vzz_axis": "along c", "isotope": "139La", "quadrupole_coupling_size_MHz": 1.7, "highest_NQR_line_MHz": 0.365}, "Ag": {"Vzz_1e21_V_per_m2": 7.34, "asymmetry": 0.0}, "Sn": {"Vzz_1e21_V_per_m2": 3.09, "asymmetry": 0.0}}}, "structure": {"cell": {"a": 4.82, "c": 7.992}, "sites": [["La", "2a", 0, 0, 0], ["Ag", "2b", "1/3", "2/3", 0.209], ["Sn", "2b", "1/3", "2/3", 0.78]], "relaxed_in": "r²SCAN", "starting_structure": "a calculated one from the Open Quantum Materials Database"}, "ground_state": {"method": "r²SCAN", "program": "dft", "energy_above_hull_meV_per_atom": 0, "magnetic_order": "none"}, "notes_on_the_results": {"notes": ["At Ag and Sn, a coarser mesh of k-points may change the gradient by up to a quarter, or by 0.04 × 10²¹ V/m² where it is small.", "The remaining notes are on the crystal's structure and ground state.", "Learned potentials relaxed some other structures of this formula and put them higher, and DFT didn't calculate them, so one may still be lower."]}, "run_times": {"this_property": ["r²SCAN single point with electric field gradients (6 atoms, 3,179 k-points): 12 s on 16 vCPUs (AMD EPYC).", "r²SCAN single point with electric field gradients (6 atoms, 1,352 k-points): 23 s on 4 vCPUs (AMD EPYC).", "Together these used 4.7 vCPU-minutes."]}}